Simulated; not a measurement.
{"formula": "C10H8Br2Cl2CuN2", "space_group": "P2_1/c", "property": "orbital make-up of the electronic states", "method": {"name": "r²SCAN+rVV10, with Löwdin's projections of the states", "program": "our DFT code", "known_error": "In our tests on 61 crystals, our DFT code and VASP agreed within 0.05 eV on a centre and 1 point on a share nine times in ten, but another choice of orbitals often changes a share by 10 to 60% of itself, and typically moves a centre by 0.1 eV, or by 0.3 for an early metal's d and 0.7 for a metal's p."}, "notes": ["Our DFT code projects the states on free atoms' orbitals, made orthogonal by Löwdin's method, and our own script averages over energy, so counts and shares are approximate.", "A shell's centre is the mean energy of the middle 80% of its filled states, over all its element's atoms, and its marks are the means around their 10% and 90% points. Its count includes its share of the bonds, so a formally empty shell has one too.", "Energies are from the valence-band top, and states are counted down to −12 eV. A shell may have gaps between its marks, so its centre is a mean and needn't be a level. Weight in a distant band can pull a mark far out, and the centre too.", "The shares of the highest filled and the lowest empty state are means over any states that are degenerate with them. Those within 0.3 eV can differ, since a flatter band nearby can outweigh that state.", "The rest of the states lies in shells that aren't named, such as most elements' outer s, or in no orbital, as between the atoms. Most metals' empty p shells aren't projected on, so their neighbours' counts and shares take in part of that weight.", "These states are calculated without spin–orbit coupling, which would split Br 4p.", "The remaining notes are on the crystal's structure and ground state.", "r²SCAN binds monovalent Cu in halides too weakly against divalent Cu and the metal, by 0.3 to 0.5 eV for each Cu atom in our tests against measurement. So it makes the real CuCl, CuBr and CuI unstable, and halides with less Cu too stable.", "Without a U, the gap in r²SCAN+rVV10 of a compound with moments on an open d shell can be several times too narrow.", "r²SCAN+rVV10 can choose the wrong magnetic order, or give one to a crystal that really has none."], "caution": "Some of these results are doubtful; see the notes after them.", "values": {"filled_shells": {"N 2p": {"electrons_per_atom": 3.5, "centre_eV": -5.32, "lower_mark_eV": -10.1, "upper_mark_eV": -2.0}, "H 1s": {"electrons_per_atom": 0.7, "centre_eV": -6.46, "lower_mark_eV": -10.5, "upper_mark_eV": -3.8}, "Cu 3d": {"electrons_per_atom": 9.3, "centre_eV": -2.12, "lower_mark_eV": -3.9, "upper_mark_eV": -0.7}, "C 2p": {"electrons_per_atom": 2.8, "centre_eV": -5.56, "lower_mark_eV": -10.4, "upper_mark_eV": -1.7}, "Br 4p": {"electrons_per_atom": 5.0, "centre_eV": -2.73, "lower_mark_eV": -5.9, "upper_mark_eV": -1.1}, "Cl 3p": {"electrons_per_atom": 5.6, "centre_eV": -1.73, "lower_mark_eV": -3.5, "upper_mark_eV": -0.6}}, "shares_within_0.3_eV_of_the_valence_band_top_percent": {"Cl 3p": 41, "Cu 3d": 29, "N 2p": 17, "C 2p": 3, "H 1s": 2, "Br 4p": 1, "the rest": 7}, "shares_within_0.3_eV_of_the_conduction_band_bottom_percent": {"Cu 3d": 53, "Cl 3p": 24, "N 2p": 12, "C 2p": 2, "H 1s": 1, "Br 4p": 1, "the rest": 8}, "shares_of_the_highest_filled_state_percent": {"Cl 3p": 44, "Cu 3d": 28, "N 2p": 16, "C 2p": 3, "H 1s": 2, "Br 4p": 1, "the rest": 7}, "shares_of_the_lowest_empty_state_percent": {"Cu 3d": 53, "Cl 3p": 23, "N 2p": 12, "C 2p": 2, "H 1s": 1, "Br 4p": 1, "the rest": 8}}, "structure": {"cell": {"a": 3.791, "b": 13.774, "c": 11.903, "beta": 90.66}, "sites": [["N", "4e", 0.0038, 0.1395, 0.9556], ["H", "4e", 0.009, 0.0912, 0.3652], ["H", "4e", 0.2177, 0.6077, 0.6985], ["H", "4e", 0.2256, 0.1823, 0.1068], ["H", "4e", 0.232, 0.7188, 0.2617], ["Cu", "2a", 0, 0, 0], ["C", "4e", 0.0072, 0.1667, 0.3909], ["C", "4e", 0.12, 0.6658, 0.6457], ["C", "4e", 0.1277, 0.2074, 0.0261], ["C", "4e", 0.134, 0.1956, 0.4954], ["C", "4e", 0.1248, 0.7381, 0.1801], ["Br", "4e", 0.3088, 0.104, 0.6004], ["Cl", "4e", 0.361, 0.5358, 0.3514]], "relaxed_in": "r²SCAN+rVV10", "starting_structure": "a measured one from the Crystallography Open Database"}, "ground_state": {"method": "r²SCAN+rVV10", "program": "our DFT code", "energy_above_hull_meV_per_atom": 294, "magnetic_order": "antiferromagnetic"}, "notes_on_the_results": {"notes": ["What a shell has below the lowest energy that is counted, as in the 2s bands of N, O and F, is left out, so its count can be short. That limit may run through a band here, so the marks and centres of N 2p, H 1s and C 2p may depend on it."]}, "run_times": {"this_property": ["Our DFT code, r²SCAN+rVV10 single point with density of states (100 atoms, 36 k-points, 160-point k-mesh for the density of states, spin-polarised): 14 min on 16 vCPUs (Intel Xeon)."]}}